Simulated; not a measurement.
{"formula": "Ag2HgF6", "space_group": "P-1", "property": "orbital make-up of the electronic states", "method": {"name": "r²SCAN+rVV10, with Löwdin's projections of the states", "program": "our DFT code", "known_error": "In our tests on 61 crystals, our DFT code and VASP agreed within 0.05 eV on a centre and 1 point on a share nine times in ten, but another choice of orbitals often changes a share by 10 to 60% of itself, and typically moves a centre by 0.1 eV, or by 0.3 for an early metal's d and 0.7 for a metal's p."}, "notes": ["Our DFT code projects the states on free atoms' orbitals, made orthogonal by Löwdin's method, and our own script averages over energy, so counts and shares are approximate.", "A shell's centre is the mean energy of the middle 80% of its filled states, over all its element's atoms, and its marks are the means around their 10% and 90% points. Its count includes its share of the bonds, so a formally empty shell has one too.", "What a shell has below the lowest energy that is counted, as in the 2s bands of N, O and F, is left out, so its count can be short.", "Energies are from the valence-band top, and states are counted down to −12 eV, or −17 for Hg 5d. A shell may have gaps between its marks, so its centre is a mean and needn't be a level. Weight in a distant band can pull a mark far out, and the centre too.", "The shares of the highest filled and the lowest empty state are means over any states that are degenerate with them. Those within 0.3 eV can differ, since a flatter band nearby can outweigh that state.", "The rest of the states lies in shells that aren't named, such as most elements' outer s, or in no orbital, as between the atoms. Most metals' empty p shells aren't projected on, so their neighbours' counts and shares take in part of that weight.", "These states are calculated without spin–orbit coupling, which would split Hg 5d.", "The remaining notes are on the crystal's structure and ground state.", "Without a U, the gap in r²SCAN+rVV10 of a compound with moments on an open d shell can be several times too narrow.", "r²SCAN+rVV10 can choose the wrong magnetic order, or give one to a crystal that really has none."], "structure": {"cell": {"a": 4.119, "b": 5.575, "c": 6.473, "alpha": 111.64, "beta": 106.82, "gamma": 95.2}, "sites": [["Ag", "2i", 0.382, 0.2892, 0.6735], ["Hg", "1a", 0, 0, 0], ["F", "2i", 0.129, 0.7834, 0.3335], ["F", "2i", 0.2189, 0.31, 0.3456], ["F", "2i", 0.4724, 0.7551, 0.0104]], "relaxed_in": "r²SCAN+rVV10", "starting_structure": "a calculated one from the Alexandria database"}, "values": {"filled_shells": {"Ag 4d": {"electrons_per_atom": 9.3, "centre_eV": -2.47, "lower_mark_eV": -5.2, "upper_mark_eV": -0.8}, "Hg 5d": {"electrons_per_atom": 9.9, "centre_eV": -4.54, "lower_mark_eV": -6.0, "upper_mark_eV": -2.1}, "F 2p": {"electrons_per_atom": 5.7, "centre_eV": -3.42, "lower_mark_eV": -5.6, "upper_mark_eV": -1.2}}, "shares_within_0.3_eV_of_the_valence_band_top_percent": {"Ag 4d": 48, "F 2p": 46, "Hg 5d": 2, "the rest": 3}, "shares_within_0.3_eV_of_the_conduction_band_bottom_percent": {"Ag 4d": 57, "F 2p": 39, "the rest": 3}, "shares_of_the_highest_filled_state_percent": {"F 2p": 50, "Ag 4d": 44, "Hg 5d": 3, "the rest": 3}, "shares_of_the_lowest_empty_state_percent": {"Ag 4d": 59, "F 2p": 36, "the rest": 5}}, "ground_state": {"method": "r²SCAN+rVV10", "program": "our DFT code", "energy_above_hull_meV_per_atom": 51, "magnetic_order": "antiferromagnetic"}, "notes_on_the_results": {"notes": ["The remaining notes are on the crystal's structure and ground state.", "The crystal's relaxation began in space group C2/m with 9 atoms in the primitive cell, and didn't keep that symmetry."]}, "run_times": {"this_property": ["Our DFT code, r²SCAN+rVV10 single point with density of states (18 atoms, 180 k-points, 800-point k-mesh for the density of states, spin-polarised): 4.5 min on 16 vCPUs (Intel Xeon)."]}}